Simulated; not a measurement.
{"formula": "HoTl", "space_group": "Pm-3m", "property": "Bader charges", "method": {"name": "r²SCAN, with Bader's analysis of the density", "program": "our DFT code", "known_error": "In our tests on ten compounds of lanthanides with 4f in the core, our DFT code's charge on the lanthanide was 0.03 to 0.08 e higher than VASP's, and no other element's differed by more."}, "notes": ["A Bader charge is not an oxidation state: in a salt it's usually smaller, and in an alloy it also counts how the atoms share the space.", "Our own script averages the atoms' charges, and gives any maximum of the density on a bond between two like atoms of a non-metal or metalloid to those atoms.", "Electrons between the atoms, as in an electride, count as an atom's unless the density has a maximum there.", "The values leave out spin–orbit coupling.", "The remaining notes are on the crystal's structure and ground state.", "A real form can lie above another if it is made at high pressure or temperature. DFT can also misrank two forms, as r²SCAN puts rutile above anatase, and hcp Co above bcc.", "Ho is calculated as trivalent, with its 4f electrons held in the core, so their moment and levels are left out. Its PAW file is pslibrary's, regenerated with an added f projector that was set by agreement with VASP.", "The ground state's values with spin–orbit coupling are our DFT code's without it, plus the changes that VASP finds in r²SCAN, since our DFT code can't add it with our PAW files that hold 4f electrons in the core."], "structure": {"cell": {"a": 3.75}, "sites": [["Ho", "1a", 0, 0, 0], ["Tl", "1b", 0.5, 0.5, 0.5]], "relaxed_in": "r²SCAN", "starting_structure": "a measured one from the Crystallography Open Database"}, "values": {"mean_charges_e": {"Ho": 1.37, "Tl": -1.37}, "mean_basin_volumes_Å3": {"Ho": 19.3, "Tl": 33.4}}, "ground_state": {"method": "r²SCAN", "program": "our DFT code", "energy_above_hull_meV_per_atom": 18, "magnetic_order_without_4f_moments": "none"}, "notes_on_the_results": {"notes": ["The remaining notes are on the crystal's structure and ground state.", "The crystal lies 18 meV per atom above another structure of this formula, one built by analogy with a form of HoGa, in space group Cmcm."]}, "run_times": {"this_property": ["Our DFT code, r²SCAN single point with Bader charges (2 atoms, 4,000 k-points): 6 s on 4 vCPUs (AMD EPYC)."]}}